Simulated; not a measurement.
{"formula": "BaSrMo2O8", "space_group": "I-4m2", "property": "electronic permittivity and Born charges", "method": {"name": "HSE06 perturbation theory, with the ions held, on the structure from r²SCAN", "program": "dft", "known_error": "In our tests of HSE06 on 19 crystals without moments, the electronic permittivity was typically 2% from the measured one, and at worst 35% too low."}, "notes": ["The indices and the reflectance, at normal incidence, hold well below the gap and above the vibrations, and the polarisability is by Clausius and Mossotti's relation. A single permittivity is a mean over directions, and the single index and the reflectance follow from the mean electronic permittivity. The principal indices are listed lowest first, and the birefringence is their spread.", "Tensors have x along a and y in the plane of a and b, and a Born tensor is that of the atom at its site's listed position, with a row for each direction of the field. An element's sites are numbered in the structure's order.", "The structure's stability wasn't tested in HSE06.", "The remaining notes are on the crystal's structure and ground state.", "In a wide-gap oxide of Ti, V, Nb, Ta, Mo or W, the gap in r²SCAN is typically 0 to 15% below the measured edge of absorption, by our tests."], "values": {"electronic_permittivity": 2.92, "refractive_index": 1.71, "principal_refractive_indices": [1.675, 1.675, 1.776], "birefringence": 0.101, "reflectance_below_the_gap": 0.069, "electronic_polarisability_Å3_per_formula_unit": 20.1, "electronic_permittivity_tensor": [[2.8, 0, 0], [0, 2.8, 0], [0, 0, 3.15]], "born_charges_e": [{"site": "Ba", "mean": 2.97, "tensor": [[2.8, 0, 0], [0, 2.8, 0], [0, 0, 3.32]]}, {"site": "Sr", "mean": 2.83, "tensor": [[2.63, 0, 0], [0, 2.63, 0], [0, 0, 3.24]]}, {"site": "Mo1", "mean": 3.7, "tensor": [[3.48, 0, 0], [0, 3.48, 0], [0, 0, 4.13]]}, {"site": "Mo2", "mean": 3.87, "tensor": [[3.6, 0, 0], [0, 3.6, 0], [0, 0, 4.39]]}, {"site": "O1", "mean": -1.65, "tensor": [[-2.35, 0, -0.96], [0, -0.69, 0], [-1.01, 0, -1.9]]}, {"site": "O2", "mean": -1.69, "tensor": [[-2.51, 0, -1.12], [0, -0.7, 0], [-1.13, 0, -1.87]]}]}, "structure": {"cell": {"a": 7.859, "c": 6.988}, "sites": [["Ba", "2a", 0, 0, 0], ["Sr", "2c", 0, 0.5, 0.25], ["Mo", "2b", 0, 0, 0.5], ["Mo", "2d", 0, 0.5, 0.75], ["O", "8i", 0.18, 0, 0.6526], ["O", "8i", 0.3255, 0, 0.0907]], "relaxed_in": "r²SCAN", "starting_structure": "a calculated one from the Alexandria database"}, "ground_state": {"method": "r²SCAN", "program": "dft", "energy_above_hull_meV_per_atom": 50, "magnetic_order": "none"}, "run_times": {"this_property": ["HSE06 single point (12 atoms, 3×3×3 k-mesh): 12 s on 16 vCPUs (AMD EPYC).", "HSE06 DFPT permittivity and Born charges with their ground state (12 atoms, 3×3×3 k-mesh, further k-points of its own for the field's response): 68 s on 16 vCPUs (AMD EPYC).", "Together these used 21 vCPU-minutes."]}}